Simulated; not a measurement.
{"formula": "Pd8SnAs2", "space_group": "C2/m", "property": "Mössbauer parameters", "of": {"nucleus": "119Sn"}, "method": {"name": "r²SCAN", "program": "dft", "known_error": "In our tests its isomer shifts missed 27 measured ones by 0.12 mm/s on average, and its splittings were typically a quarter off, and too large for tin(II)."}, "notes": ["The parameters are for atoms at rest. Velocities are for the γ ray of 23.87 keV. The splitting has the sign of eQVzz, for the excited level's tabulated quadrupole moment Q of −132 mb (Stone, IAEA, INDC(NDS)-0833, 2021).", "The isomer shift is against CaSnO₃ or SnO₂, from the density at the nucleus by a straight line that is fitted to the measured shifts of 27 sites. How well it ranks similar crystals hasn't been tested.", "Spin–orbit coupling is left out, which can move the gradients at and beside Sn. In our tests it moved some heavy elements' by next to nothing, and Bi's in Bi₂Se₃ by over half."], "caution": "The crystal's structure or ground state is in some doubt; see the notes after the results.", "structure": {"cell": {"a": 7.48, "b": 11.078, "c": 4.465, "beta": 106.53}, "sites": [["Pd", "4g", 0, 0.2399, 0], ["Pd", "4i", 0.3753, 0, 0.1705], ["Pd", "8j", 0.1946, 0.127, 0.5928], ["Sn", "2a", 0, 0, 0], ["As", "4h", 0, 0.3231, 0.5]], "relaxed_in": "r²SCAN", "starting_structure": "a calculated one from the Alexandria database"}, "values": {"sites": {"Sn": {"isomer_shift_mm_per_s": 1.54, "quadrupole_splitting_mm_per_s": -0.75, "Vzz_1e21_V_per_m2": 9.0, "asymmetry": 0.16, "Vzz_axis": "at 90° to its shortest bond (to Pd)"}}}, "ground_state": {"method": "r²SCAN", "program": "dft", "energy_above_hull_meV_per_atom": 40, "magnetic_order": "none"}, "notes_on_the_results": {"notes": ["By Löwdin's projections, Sn's valence shell holds 1.37 s and 2.71 p electrons, of which the p orbital along the axis of Vzz holds 0.88 electrons, and the two across it 0.91 each on average. These counts move charge from anions to cations, so they compare only between sites with like neighbours, and to about 0.03 electron. In our tests an imbalance of under 0.2 electron followed the gradient poorly. In a few test crystals an s electron was worth about +3.6 mm/s of shift, and a p electron −0.4.", "The remaining notes are on the crystal's structure and ground state.", "Another structure of this formula, one from Alexandria in space group P-1, lies 20 meV per atom below the crystal."]}, "run_times": {"this_property": ["r²SCAN single point with electric field gradients, 2 runs (11 atoms): 21 s (540 k-points) and 38 s (1,008 k-points) on 16 vCPUs (Intel Xeon).", "r²SCAN single point (11 atoms, 540 k-points): 22 s on 16 vCPUs (Intel Xeon).", "Together these used 22 vCPU-minutes."]}}